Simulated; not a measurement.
{"formula": "C11H9F2NO2", "space_group": "P-1", "property": "Bader charges", "method": {"name": "r²SCAN+rVV10, with Bader's analysis of the density", "program": "our DFT code", "known_error": "In our tests on over 100 crystals, our DFT code's and VASP's mean charges of an element differed by 0.01 e in the median, and by about 0.3 e at most, in perchlorates, where our DFT code's match a calculation with all the electrons."}, "notes": ["Sites are numbered by element in the order of the structure's list, and are given only where an element's atoms differ by 0.05 e or more.", "A Bader charge is not an oxidation state: in a salt it's usually smaller, and in an alloy it also counts how the atoms share the space.", "Our own script averages the atoms' charges, and gives any maximum of the density on a bond between two like atoms of a non-metal or metalloid to those atoms.", "The remaining notes are on the crystal's structure and ground state.", "In a crystal of molecules, the gap in r²SCAN+rVV10 was typically 35 to 45% narrower than by G₀W₀ in our tests."], "values": {"mean_charges_e": {"C": 0.36, "H": 0.13, "O": -1.19, "N": -1.35, "F": -0.68}, "charges_of_unlike_sites_e": {"C1": -0.03, "C2": -0.04, "C3": 0.47, "C4": -0.05, "C5": -0.02, "C6": 1.62, "C7": 0.0, "C8": 1.16, "C9": 0.43, "C10": -0.02, "C11": 0.43, "H1": 0.1, "H2": 0.05, "H3": 0.04, "H4": 0.1, "H5": 0.52, "H6": 0.08, "H7": 0.06, "H8": 0.1, "H9": 0.09, "O1": -1.24, "O2": -1.15}, "mean_basin_volumes_Å3": {"C": 9.2, "H": 5.9, "O": 15.8, "N": 12.9, "F": 16.0}}, "structure": {"cell": {"a": 5.26, "b": 7.894, "c": 12.194, "alpha": 109.84, "beta": 92.55, "gamma": 101.47}, "sites": [["C", "2i", 0.0076, 0.0982, 0.1744], ["C", "2i", 0.0099, 0.0771, 0.2822], ["C", "2i", 0.2135, 0.6669, 0.1886], ["C", "2i", 0.227, 0.2006, 0.1442], ["C", "2i", 0.2368, 0.1615, 0.3633], ["C", "2i", 0.2665, 0.6621, 0.3786], ["C", "2i", 0.3103, 0.1718, 0.4791], ["C", "2i", 0.3682, 0.7568, 0.1145], ["C", "2i", 0.4381, 0.7204, 0.4873], ["C", "2i", 0.4532, 0.2864, 0.2216], ["C", "2i", 0.4548, 0.2665, 0.3312], ["H", "2i", 0.0307, 0.7123, 0.2012], ["H", "2i", 0.1608, 1.0018, 0.6957], ["H", "2i", 0.1658, 0.9633, 0.8891], ["H", "2i", 0.1718, 0.5167, 0.1466], ["H", "2i", 0.1783, 0.5797, 0.5757], ["H", "2i", 0.1961, 0.1117, 0.5335], ["H", "2i", 0.2163, 0.2134, 0.0586], ["H", "2i", 0.4249, 0.9078, 0.1527], ["H", "2i", 0.3781, 0.6337, 0.8007], ["O", "2i", 0.0449, 0.5668, 0.3605], ["O", "2i", 0.3755, 0.7251, 0.2983], ["N", "2i", 0.3528, 0.6641, 0.5768], ["F", "2i", 0.2224, 0.7069, 0.0082], ["F", "2i", 0.4092, 0.3087, 0.9068]], "relaxed_in": "r²SCAN+rVV10", "starting_structure": "a measured one from the Crystallography Open Database"}, "ground_state": {"method": "r²SCAN+rVV10", "program": "our DFT code", "energy_above_hull_meV_per_atom": 262, "magnetic_order": "none"}, "notes_on_the_results": {"notes": ["The remaining notes are on the crystal's structure and ground state.", "Its volume ends 9% smaller than in the measured structure from which it began. The calculation leaves out thermal and zero-point expansion."]}, "run_times": {"this_property": ["Our DFT code, r²SCAN+rVV10 single point with Bader charges (50 atoms, 105 k-points): 40 s on 16 vCPUs (AMD EPYC)."]}}